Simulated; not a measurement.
{"formula": "K2Be2Si6O15", "space_group": "Cmc2_1", "property": "second-order optical susceptibility", "method": {"name": "r²SCAN perturbation theory to third order, for the electrons at low frequency with the ions held", "program": "The DFT code, with our own scripts for the figures over directions", "known_error": "In our tests on 17 crystals with gaps over 1.5 eV in r²SCAN, a main entry was typically 15% from the one measured with infrared light and at worst 3 times it, in NaNO₂, and small entries were far rougher."}, "notes": ["The response has local fields but no excitons, and keeps r²SCAN's own gap, which is about 5.5 eV on its k-mesh, though a mesh can miss the band edges.", "d is half of χ⁽²⁾, in Voigt's notation with x, y and z along a, b and c. Symmetry, and Kleinman's at low frequency, gives the entries that aren't listed, and all change sign in the inverted crystal.", "A powder's d is Kurtz and Perry's root mean square over orientations, which ignores phase matching. The largest d is a size, without its sign.", "Miller's ratio is the powder's d over the cube of the mean linear susceptibility.", "A direction in square brackets is a lattice vector's.", "The remaining notes are on the crystal's structure and ground state.", "The gap in r²SCAN is typically 20 to 30% too narrow, by our tests."], "structure": {"cell": {"a": 7.474, "b": 15.52, "c": 11.454}, "sites": [["K", "4a", 0, 0.0966, 0], ["K", "4a", 0, 0.2423, 0.2774], ["Be", "8b", 0.1532, 0.382, 0.6431], ["Si", "4a", 0, 0.3511, 0.8813], ["Si", "4a", 0, 0.4526, 0.419], ["Si", "8b", 0.2065, 0.0558, 0.7256], ["Si", "8b", 0.2112, 0.2111, 0.5495], ["O", "4a", 0, 0.0746, 0.7657], ["O", "4a", 0, 0.2037, 0.5131], ["O", "4a", 0, 0.3567, 0.7421], ["O", "4a", 0, 0.4025, 0.5406], ["O", "4a", 0, 0.4452, 0.9406], ["O", "8b", 0.1777, 0.425, 0.3449], ["O", "8b", 0.18, 0.3012, 0.9259], ["O", "8b", 0.2276, 0.0378, 0.174], ["O", "8b", 0.2325, 0.2001, 0.1073], ["O", "8b", 0.2359, 0.3681, 0.1353]], "relaxed_in": "r²SCAN", "starting_structure": "a measured one from the Crystallography Open Database"}, "values": {"powder_d_pm_per_V": 0.08, "largest_d_with_pump_and_harmonic_polarised_alike_pm_per_V": 0.14, "light_polarised_for_that_d": "along [011]", "d_pm_per_V": {"d32": 0.12, "d31": -0.02, "d33": 0.01}, "refractive_indices_for_light_polarised": {"along a": 1.531, "along b": 1.526, "along c": 1.528}, "miller_ratio_pm_per_V": 0.033}, "ground_state": {"method": "r²SCAN", "program": "dft", "energy_above_hull_meV_per_atom": 0, "magnetic_order": "none"}, "run_times": {"this_property": ["r²SCAN DFPT Raman tensors and χ⁽²⁾ with their ground state (50 atoms, 6 k-points, 24-point k-mesh for the density and further k-points of its own for the field's response): 3.6 min on 16 vCPUs (Intel Xeon)."]}}